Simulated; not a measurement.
{"formula": "NaBrCl3", "space_group": "P1", "property": "refractive index and optical absorption", "method": {"name": "r²SCAN+rVV10 by independent particles, moved to HSE06's gap, without excitons, local fields, phonons or spin–orbit coupling", "program": "dft", "known_error": "In our tests on 54 crystals with direct gaps over 1.2 eV, it missed the refractive index measured below the gap by 3% on average, while Abbe numbers were about a quarter too high, and absorption near the edge was often only half the measured."}, "notes": ["Local fields, which are strong in a molecule or a molecular ion, would lower the index most along its bonds, and can halve the birefringence.", "The onsets share the error of HSE06's gap. In our tests on 150 semiconductors to which it gave 1 to 4 eV, HSE06 missed the measured gap by 0.3 eV on average, and was up to about 1 eV too narrow in ionic ones.", "Coordinates of k are in the reciprocal axes of the conventional cell.", "The remaining notes are on the crystal's structure and ground state.", "The gap of a halide in r²SCAN+rVV10 is typically 25 to 35% too narrow, by our tests."], "caution": "The crystal's structure or ground state is in some doubt; see the notes after the results.", "values": {"refractive_index_at_long_wavelengths": 1.95, "electronic_permittivity": 3.8, "refractive_index_at_589_nm": 2.05, "refractive_index_at_589_nm_by_polarisation": {"at 33° from c": 1.61, "at 41° from b": 2.11, "at 53° from b": 2.35}, "birefringence_at_long_wavelengths": 0.623, "birefringence_at_589_nm": 0.736, "abbe_number": 13, "onset_of_direct_absorption_at_1_per_μm_eV": 3.6, "onset_above_band_gap_eV": 0.29, "onset_of_direct_absorption_at_10_per_μm_eV": 3.98, "direct_absorption_at_589_nm_per_μm": 0, "efficiency_of_an_ideal_solar_cell_0.5_μm_thick_by_direct_absorption_percent": 0.9}, "structure": {"cell": {"a": 5.095, "b": 7.26, "c": 7.753, "alpha": 100.03, "beta": 89.56, "gamma": 103.38}, "sites": [["Na", "1a", 0, 0, 0], ["Na", "1a", 0.4514, 0.8828, 0.4909], ["Br", "1a", 0.4023, 0.2385, 0.3227], ["Br", "1a", 0.8298, 0.4092, 0.7508], ["Cl", "1a", 0.2537, 0.7367, 0.138], ["Cl", "1a", 0.499, 0.5998, 0.9718], ["Cl", "1a", 0.592, 0.0968, 0.8235], ["Cl", "1a", 0.8002, 0.4218, 0.2744], ["Cl", "1a", 1.0238, 0.7185, 0.692], ["Cl", "1a", 0.9503, 0.9707, 0.355]], "relaxed_in": "r²SCAN+rVV10", "starting_structure": "a calculated one from the Open Quantum Materials Database"}, "ground_state": {"method": "r²SCAN+rVV10", "program": "dft", "energy_above_hull_meV_per_atom": 71, "magnetic_order": "none"}, "notes_on_the_results": {"notes": ["Every transition is moved up by 1.04 eV, which makes the least direct gap 3.35 eV, as in HSE06. The band gap in HSE06 is 3.31 eV, and without phonons nothing is absorbed between the two.", "The transition across r²SCAN+rVV10's least direct gap, at the zone-boundary point k = (0.5, 0, −0.5), is forbidden or nearly so: its Kane energy 2|p|²/m is under 0.01 eV. The first transition at that point whose mean Kane energy is 1 eV or more lies 1.52 eV higher.", "Some polarisation reaches 1 per μm at 3.58 eV, and at 3.78 eV all of them do, a spread of 0.20 eV. The first polarisation lies at 36° from a and the last at 36° from c, 89° apart.", "Up to 10 eV, the mean ε₂, smoothed by 0.1 eV, has 5 peaks, of which the lowest in energy and the most prominent are 6.3 at 4.3 eV, 8.7 at 5.0 eV, 1.9 at 8.9 eV and 2.7 at 9.5 eV.", "The remaining notes are on the crystal's structure and ground state.", "The crystal's relaxation moved far from the starting structure."]}, "run_times": {"this_property": ["HSE06 single point with band energies (10 atoms, 40 k-points, bands at 6 k-points): 24 s on 16 vCPUs (Intel Xeon).", "r²SCAN+rVV10 single point with independent-particle optics (10 atoms, 72 k-points, 36-point k-mesh for the optics, 87 bands, k·p interpolation between the k-points): 86 s on 4 vCPUs (Intel Xeon).", "r²SCAN+rVV10 single point with independent-particle optics (10 atoms, 72 k-points, 1 k-point for the optics, 19 empty bands): 73 s on 4 vCPUs (Intel Xeon).", "Together these used 17 vCPU-minutes."]}}